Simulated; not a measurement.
{"formula": "In2S3", "space_group": "I4_1/amd", "property": "orbital make-up of the electronic states", "method": {"name": "r²SCAN, with Löwdin's projections of the states", "program": "our DFT code", "known_error": "In our tests on 61 crystals, our DFT code and VASP agreed within 0.05 eV on a centre and 1 point on a share nine times in ten, but another choice of orbitals often changes a share by 10 to 60% of itself, and typically moves a centre by 0.1 eV, or by 0.3 for an early metal's d and 0.7 for a metal's p."}, "notes": ["Our DFT code projects the states on free atoms' orbitals, made orthogonal by Löwdin's method, and our own script averages over energy, so counts and shares are approximate.", "A shell's centre is the mean energy of the middle 80% of its filled states, over all its element's atoms, and its marks are the means around their 10% and 90% points. Its count includes its share of the bonds, so a formally empty shell has one too.", "Energies are from the valence-band top, and states are counted down to −17 eV. A shell may have gaps between its marks, so its centre is a mean and needn't be a level. Weight in a distant band can pull a mark far out, and the centre too.", "The shares of the highest filled and the lowest empty state are means over any states that are degenerate with them. Those within 0.3 eV can differ, since a flatter band nearby can outweigh that state.", "The rest of the states lies in shells that aren't named, such as most elements' outer s, or in no orbital, as between the atoms.", "These states are calculated without spin–orbit coupling, which would split In 5p.", "The remaining notes are on the crystal's structure and ground state.", "The gap in r²SCAN is typically 20 to 30% too narrow, by our tests."], "structure": {"origin_choice": 2, "cell": {"a": 7.679, "c": 32.648}, "sites": [["In", "8c", 0, 0, 0], ["In", "8e", 0, 0.25, 0.2045], ["In", "16h", 0, 0.0181, 0.6679], ["S", "16h", 0, 0.0066, 0.7493], ["S", "16h", 0, 0.0119, 0.0778], ["S", "16h", 0, 0.0217, 0.4129]], "relaxed_in": "r²SCAN", "starting_structure": "a measured one from the Crystallography Open Database"}, "values": {"filled_shells": {"In 5s": {"electrons_per_atom": 0.9, "centre_eV": -5.84, "lower_mark_eV": -12.5, "upper_mark_eV": -3.2}, "In 5p": {"electrons_per_atom": 1.5, "centre_eV": null, "lower_mark_eV": null, "upper_mark_eV": -1.5}, "S 3p": {"electrons_per_atom": 4.7, "centre_eV": -2.09, "lower_mark_eV": -5.0, "upper_mark_eV": -0.4}}, "shares_within_0.3_eV_of_the_valence_band_top_percent": {"S 3p": 96, "In 5p": 1, "the rest": 3}, "shares_within_0.3_eV_of_the_conduction_band_bottom_percent": {"In 5s": 50, "S 3p": 22, "In 5p": 6, "the rest": 21}, "shares_of_the_highest_filled_state_percent": {"S 3p": 98, "the rest": 2}, "shares_of_the_lowest_empty_state_percent": {"In 5s": 55, "S 3p": 17, "In 5p": 5, "the rest": 23}}, "ground_state": {"method": "r²SCAN", "program": "our DFT code", "energy_above_hull_meV_per_atom": 0, "magnetic_order": "none"}, "notes_on_the_results": {"notes": ["Part of In 5p lies far down, among the s bands, which pull its lower mark down to −12.6 eV, and can pull its centre too, which comes out at −5.64 eV, so neither is given as a value."]}, "run_times": {"this_property": ["Our DFT code, r²SCAN single point with density of states (40 atoms, 4×4×4 k-mesh, 8×8×8 k-mesh for the density of states): 2.4 min on 16 vCPUs (AMD EPYC)."]}}